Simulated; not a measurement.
{"formula": "ZnS2", "space_group": "Pa-3", "property": "relaxed structure and ground state", "method": {"name": "MS2", "program": "VASP 6.6.1", "in_general": "The crystal is relaxed with density functional theory in VASP, a plane-wave PAW code, using MS2, a meta-GGA functional, with spin. DFT starts from a learned potential's guess (PET-MAD or PET-OMat) where that lies near the starting structure, and from the starting structure too where the guess goes far. A few collinear magnetic orders are tried wherever a moment survives, and the relaxation keeps the starting symmetry unless such an order lowers it. All this is at 0 K, for perfectly ordered crystals, without zero-point energy, spin–orbit coupling, a Hubbard U or long-range dispersion forces. VASP gives the energies, forces and stresses, and our own optimiser moves the atoms and the cell, with the stress corrected for the finite cutoff. In our tests, runs on one structure settled in states up to 0.17 eV per atom apart, and volumes were up to 8% too small."}, "structure": {"cell": {"a": 5.926}, "sites": [["Zn", "4a", 0, 0, 0], ["S", "8c", 0.399, 0.399, 0.399]], "relaxed_in": "MS2", "starting_structure": "a calculated one from the Materials Project", "before_relaxation": {"space_group": "Pa-3", "cell": {"a": 5.945}, "sites": [["Zn", "4a", 0, 0, 0], ["S", "8c", 0.3998, 0.3998, 0.3998]]}}, "values": {"volume_Å3_per_atom": 17.34, "density_g_per_cm3": 4.13, "formation_energy_eV_per_atom": -0.404, "band_gap_eV": 1.94, "least_direct_gap_eV": 2.26, "magnetic_order": "none"}, "notes_on_the_results": {"notes": ["Relaxed ZnS₂: space group Pa-3, 12 atoms in the primitive cell, 17.34 Å³ per atom, 4.13 g/cm³", "Neighbours: Zn has 6 S at 2.51 Å [ZnS₆ octahedron, angles 87 to 93°]. S has 1 S at 2.07 Å and 3 Zn at 2.51 Å.", "Formation energy: −0.404 eV per atom, from hcp Zn (space group P6_3/mmc) and orthorhombic S₈ (space group Fddd).", "Magnetism: no moments survive from a start with parallel spins.", "Band gap (MS2): 1.94 eV, indirect, from Γ to a point near k = (0.23, 0.23, 0.23). The least direct gap is 2.26 eV, at Γ. Here k is in the reciprocal axes of the conventional cell."]}, "run_times": {"this_calculation": ["VASP, MS2 single point, 2 runs (12 atoms): 2.7 min (3×3×3 k-mesh, spin-polarised, light settings) and 2.9 min (5×5×5 k-mesh) on 4 vCPUs (AMD EPYC).", "The learned potential PET-OMat, finite-difference Hessian to precondition DFT's relaxation (12 atoms): 11 s on 4 vCPUs (AMD EPYC).", "VASP, MS2 relaxation (12 atoms, 3×3×3 k-mesh, 3 steps): 2.7 min on 16 vCPUs (AMD EPYC).", "VASP, MS2 single point with band energies (12 atoms, 54 k-points, bands at 41 k-points): 4.4 min on 16 vCPUs (AMD EPYC).", "Together these used 2.3 vCPU-hours."]}}